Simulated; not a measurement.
{"formula": "Li2EuGeSeS3", "space_group": "Cm", "property": "magnetic ground state among collinear orders", "method": {"name": "r²SCAN", "program": "dft", "known_error": "On compounds whose moments are Eu's in our tests, it told rightly whether a magnet has a net moment or is an antiferromagnet in 40 of 65, gave a net moment to 25 of the 51 antiferromagnets, and gave moments to all 6 that have no magnetic order. Its competing phases and elements may have used any of our builds. Put on one zero, their energies agreed within 0.13 meV per atom in nine of ten, but about one magnetic run in fifty ended in another state."}, "notes": ["The moments are spins alone, and a site's is that within a sphere whose radius is about 0.4 of its atom's shortest bond.", "r²SCAN can make the volume of a compound of divalent Eu 5% too small.", "r²SCAN puts europium's filled 4f states too high, so the real gap may be much wider than r²SCAN's."], "caution": "Some of these results are doubtful; see the notes after them.", "structure": {"cell": {"a": 7.789, "b": 9.256, "c": 6.094, "beta": 129.03}, "sites": [["Li", "4b", 0, 0.2418, 0], ["Eu", "2a", 0.4911, 0, 0.5083], ["Ge", "2a", 0.9741, 0, 0.4863], ["Se", "2a", 0.3461, 0, 0.8979], ["S", "2a", 0.9471, 0, 0.1012], ["S", "4b", 0.3159, 0.303, 0.4947]], "relaxed_in": "r²SCAN", "starting_structure": "a calculated one from the Open Quantum Materials Database"}, "values": {"magnetic_order": "antiferromagnetic", "kind_of_order_is_decided_in_this_method": false, "net_moment_μB_per_formula_unit": 0.0, "site_moments_μB": {"Eu": [6.88, -6.88]}, "list_of_orders": [{"order": "the ground state's order (spins opposed in all of the Eu–Eu pairs at 6.05 Å, all at 6.09 Å and all at 6.17 Å)", "energy_meV_per_magnetic_atom": -0.9}, {"order": "spins opposed in half of the Eu–Eu pairs at 6.05 Å, all at 6.09 Å and none at 6.17 Å", "energy_meV_per_magnetic_atom": -0.9}, {"order": "spins opposed in none of the Eu–Eu pairs at 6.05 Å, all at 6.09 Å and all at 6.17 Å", "energy_meV_per_magnetic_atom": -0.7}, {"order": "spins opposed in all of the Eu–Eu pairs at 6.05 Å, none at 6.09 Å and none at 6.17 Å", "energy_meV_per_magnetic_atom": -0.5}, {"order": "parallel spins", "energy_meV_per_magnetic_atom": 0}]}, "ground_state": {"method": "r²SCAN", "program": "dft", "energy_above_hull_meV_per_atom": 4}, "notes_on_the_results": {"notes": ["By their coarse meshes of k-points, the list's energies can be several meV off.", "The lowest orders that were compared lie within 1 meV per magnetic atom of each other, so in this method the crystal would order only below about 10 K, if at all, unless other pairs of spins couple more strongly.", "The magnetic order is undecided, since the lowest states are too close to rank with confidence. One of them has a net moment of 7.0 μB per formula unit, and the values are for another. Spins are opposed in all of the Eu–Eu pairs at 6.05 Å and in all at 6.09 Å. The pairs that Se or S bridges at over 140° are Eu–S–Eu at 6.05 Å (150°) and 6.17 Å (150°), all opposed; and Eu–Se–Eu at 6.09 Å (148°), all opposed. With its spins parallel, the net moment is 7.00 μB per formula unit, which counts the spin outside the spheres too.", "This is the lowest state found from six collinear starts. The list's distances and energies, per Eu, are from rougher runs with fewer k-points, on the structure relaxed from parallel spins. With the full k-points, and relaxed only where that promised a gain, this state lies 0.9 meV per Eu below parallel spins. Relaxing this order promised next to no gain, so its structure is the one to which the parallel start relaxed. The list leaves out further states, from −0.4 up."]}}